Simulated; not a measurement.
{"property": "core-level binding energies and their shifts (XPS)", "surface": "α-cristobalite SiO₂(101) with 4.9 NH₂ per nm²", "species": "What this step leaves on the surface.", "step": "First ligand exchange, on α-cristobalite SiO₂(101) with 4.9 NH₂ per nm²: Zr(NMe₂)₄ binds at N–H and loses NMe₂ as HNMe₂", "equation": "N–H* + Zr(NMe₂)₄ → N–Zr(NMe₂)₃* + HNMe₂", "notation": "A star marks what is bound to the surface. NMe₂ is dimethylamido.", "molecules": ["Zr(NMe₂)₄, tetrakis(dimethylamido)zirconium (TDMAZ)", "HNMe₂, dimethylamine"], "structure_from": "r²SCAN+rVV10 in our DFT code relaxed it, after a search with a learned potential. In that functional the step's energy is -0.80 eV, where a negative one is downhill. That doesn't show that the step occurs, and the product may have lower forms.", "series": ["Core levels after a step on several surfaces: Zr(NMe₂)₄ binds at X–H and loses NMe₂ as HNMe₂, changing the surface", "Core levels after a step on α-cristobalite SiO₂(101) with 4.9 NH₂ per nm²: M(NMe₂)₄ binds at N–H and loses NMe₂ as HNMe₂, changing the central atom M", "Core levels after a step on α-cristobalite SiO₂(101) with 4.9 NH₂ per nm²: ZrL₄ binds at N–H and loses L as HL, changing the ligand L", "Core levels after a step on α-cristobalite SiO₂(101) with 4.9 NH₂ per nm²: a precursor of Zr binds at N–H and loses NMe₂ as HNMe₂, changing the rest of the precursor"], "slab": "The slab was cut from the bulk crystal, with two sheets of tetrahedra. Its lowest layers are held at the bulk's places, and their cut bonds are capped with H. Its top was annealed with the learned potential PET-MAD-S 1.6, and r²SCAN+rVV10 then chose among several forms. Here its cell has 56 O, 32 Si, 11 N, 41 H, Zr and 6 C in all, on 1.63 nm², which makes 0.61 of the added species per nm². Its top sheet keeps the crystal's tilts. In r²SCAN+rVV10 another pattern of tilts is lower, by 9 meV for each NH₂. The clean face is metastable, as a rearranged form of a slab of 120 atoms lies about 0.1 eV lower in r²SCAN+rVV10.", "definition": "A binding energy is the energy that takes one electron out of that atom's core shell, with the other electrons relaxed and the nuclei held, as in the main line of an X-ray photoelectron spectrum (XPS). It counts from the clean face's vacuum level, with the substrate's own lines held where they are on the clean face, as spectra are aligned in practice. A measured spectrum counts from the sample's Fermi level, and so lies several eV lower, so it's the distances between the lines here, the substrate's included, that compare with one. A shift is this line less the other, so that a positive one is a higher binding energy. Its initial-state part is the change in the depth of the shell's Kohn–Sham level without a hole, and its final-state part is the rest, which is negative where the hole is better screened. Satellites, multiplets and vibrations are left out.", "method": "Plane-wave PAW DFT in VASP 6.6.1, in r²SCAN, HSE06 and PBEsol, all on that one structure, with a cutoff of 450 eV, real-space projectors, Gaussian smearing of 0.05 eV, the Γ point, and the Coulomb kernel cut off across the vacuum. The PAW files are O, Si_GW, N_GW, H, Zr_sv and C. Each energy is the difference of two self-consistent total energies, with and without the hole (ΔSCF). The hole is spherical and has no spin, and the rest of the core is frozen. The runs have no spin. The electron leaves the slab. Our own classical correction turns the thin slab, with a hole in every cell, into a thick solid with one hole. It treats the hole as a charge in a layered dielectric (after Komsa and Pasquarello, Phys. Rev. Lett. 110, 095505, 2013), whose permittivity is the slab's own answer to a field in r²SCAN. With a hole the bands' fillings are held, with few or no empty bands, so VASP's warnings of too few bands and of their order are expected. The energy is minimised until a step gains under 3 meV, or for at most 16 steps (twice, if those still gain over 30), in PBEsol from the ground state's orbitals, and then in each other functional from the last one's. That aims at the state which grows out of the ground state, though where the hole pulls an empty level down, electrons can drift into it. Charges are Bader's, from critic2, and count the hole's own. They're only a rough guide to a shift, since a hole makes its atom's basin swell, and the border between two atoms of one element moves easily. So a species' gain of Bader electrons overstates what the hole draws from the slab, most of all where its atom is bonded to the surface. A bond here is a distance within about 0.4 Å of the sum of two covalent radii.", "scale": "The calculation gives only differences, so each functional is made to match one measured line of each element, which no shift depends on: Zr 3d5/2 at 178.8 eV from the Fermi level in zirconium (as given by the X-Ray Data Booklet), with HSE06 made to match r²SCAN on ZrCl4 gas instead; N 1s at 405.52 eV in NH3 gas (as given by Jana and Herbert, 2023); C 1s at 290.84 eV in CH4 gas (as given by Wang and Chong, 2025); O 1s at 539.9 eV in H2O gas (as given by Ozaki et al., 2016); Si 2p3/2 at 107.1 eV in SiH4 gas (our estimate from the 107.3 eV that Ozaki et al., 2016 give for Si 2p, which we take for the doublet's centre). ", "known_errors": "Our lab check was on OH, water and small molecules on oxides, half of them on TiO₂. r²SCAN missed 14 measured shifts between two lines of one element in one sample by 0.30 eV on average, or 11% of their mean size (HSE06 by 0.31 eV and PBEsol by 0.29 eV), and by 1.1 at most, and had the right sign in 14 of the 14 of 0.2 eV or more. It missed 4 distances between lines of unlike elements by 0.34 eV on average, or 0.16% (HSE06 by 0.26 eV and PBEsol by 0.53 eV), and by 0.5 at most. That met our own marks. It had no case like this one, with such a species on this sort of substrate, so these values' errors may be larger. A transition metal's own line in a compound is less sure: r²SCAN missed 6 measured shifts of Ti, Cr, Fe and Co between gases by 0.45 eV on average, or 18% (HSE06 by 0.30 eV). The scale of Zr is set in a metallic crystal, and carries over to other materials less well. On such scales r²SCAN's binding energies of gases were off from measurements by -0.1 to +0.1 eV for Sn, -1.2 to -0.3 eV for Ti, -1.1 to -0.3 eV for Cr, +0.3 to +0.4 eV for Fe and +0.2 to +0.9 eV for Co (at most 0.3%), and no other element was tested. A distance between such a line and another element's has that error too, and shifts between like compounds should be surer. On the molecules by which we chose the PAW files, r²SCAN's shifts differed on average from those of all-electron PySCF, whose whole core relaxes, by 0.05 eV for Zr (2%; 4 molecules; 0.05 eV in the final-state part alone), 0.04 eV for N (1%; 8 molecules; 0.02 eV in the final-state part alone), 0.05 eV for C (1%; 10 molecules; 0.03 eV in the final-state part alone), 0.03 eV for O (2%; 8 molecules; 0.05 eV in the final-state part alone) and 0.18 eV for Si (7%; 6 molecules; 0.11 eV in the final-state part alone). In tests on a few insulators and semiconductors, a line moved by 0.03 eV on average and 0.16 at most with the holes twice as far apart, at the same coverage (21 holes, in PBEsol); by 0.03 eV on average and 0.10 at most with a thicker slab (9 holes, in PBEsol); by 0.01 eV on average and 0.08 at most with a finer k-mesh (15 holes, in PBEsol); by 0.03 eV on average and 0.13 at most with a cutoff of 600 eV and exact projectors (9 holes, in r²SCAN). Between our thin slabs of one compound, the distance of the substrate's own lines from each other varies by up to about 0.4 eV (0.7 in SrTiO₃). No shift of a surface species from a free molecule was checked against measurements, and such a one also has the error of the face's vacuum level. The lines are for this coverage, and include the field of the species in the other cells. In three PBEsol tests outside metals, a quarter of the coverage moved a line by 0.14 to 0.37 eV, or 14 to 27% of the species' change to the vacuum level. A line also depends on its structure: bonds 0.02 Å shorter moved one molecule's Hf 4f by 0.22 eV.", "substrate": {"about": "Its own lines are of a hole on one atom near the clean slab's middle, which is only 4 Å under its outermost atoms, moved by their initial-state shifts to the mean of that element's atoms there.", "binding_energy_eV": {"Si 2p3/2": {"r²SCAN": 107.02, "HSE06": 107.04, "PBEsol": 106.8}, "O 1s": {"r²SCAN": 536.35, "HSE06": 536.3, "PBEsol": 536.35}}, "electronic_permittivity_in_the_slab's_middle_in_r²SCAN": 2.2, "change_of_the_vacuum_level_from_the_clean_face's_in_r²SCAN_eV": 0.34}, "lines": [{"line": "Zr 3d5/2", "atom": "Zr1", "which_is": "Zr in C6H18N3Zr, bonded to 3 N, and to 2 N of the surface", "atoms_like_it_with_itself": 1, "bond_lengths_ang": {"N": [2.07, 2.08, 2.09], "surface N": [2.13, 2.61]}, "height_over_the_clean_face's_outermost_heavy_atom_ang": 1.5, "binding_energy_eV": {"r²SCAN": 184.71, "HSE06": 184.72, "PBEsol": 184.4}, "shifts": [{"from": "free Zr(NMe2)4's Zr bonded to 4 N", "eV": {"r²SCAN": -0.5, "HSE06": -0.51, "PBEsol": -0.53}, "initial-state_part_in_r²SCAN_eV": 0.05, "final-state_part_in_r²SCAN_eV": -0.55}], "in_r²SCAN": {"bader_charge_without_and_with_the_hole_e": [2.39, 2.3], "species'_gain_of_bader_electrons_with_the_hole": 0.27, "correction_for_the_hole's_images_already_included_eV": 2.27}}, {"line": "N 1s", "atom": "N2", "which_is": "N in C6H18N3Zr, bonded to 2 C and Zr", "atoms_like_it_with_itself": 3, "bond_lengths_ang": {"C": [1.44, 1.45], "Zr": [2.09]}, "height_over_the_clean_face's_outermost_heavy_atom_ang": 2.1, "binding_energy_eV": {"r²SCAN": 401.85, "HSE06": 401.9, "PBEsol": 402.04}, "shifts": [{"from": "free Zr(NMe2)4's N bonded to 2 C and Zr", "eV": {"r²SCAN": -0.99, "HSE06": -0.98, "PBEsol": -0.97}, "initial-state_part_in_r²SCAN_eV": -0.41, "final-state_part_in_r²SCAN_eV": -0.58}], "in_r²SCAN": {"bader_charge_without_and_with_the_hole_e": [-1.3, -1.21], "species'_gain_of_bader_electrons_with_the_hole": 0.14, "range_of_the_like_atoms'_initial-state_shifts_from_this_one_eV": [-0.14, 0.24], "correction_for_the_hole's_images_already_included_eV": 2.28}}, {"line": "C 1s", "atom": "C3", "which_is": "C in C6H18N3Zr, bonded to 3 H and N", "atoms_like_it_with_itself": 6, "bond_lengths_ang": {"H": [1.09, 1.1, 1.1], "N": [1.44]}, "height_over_the_clean_face's_outermost_heavy_atom_ang": 1.5, "binding_energy_eV": {"r²SCAN": 289.74, "HSE06": 289.76, "PBEsol": 289.7}, "shifts": [{"from": "free Zr(NMe2)4's C bonded to 3 H and N (the mean of 8 such atoms, at 290.89 eV in r²SCAN, which lie from 290.81 to 290.98)", "eV": {"r²SCAN": -1.15, "HSE06": -1.16, "PBEsol": -1.17}, "initial-state_part_in_r²SCAN_eV": -0.45, "final-state_part_in_r²SCAN_eV": -0.7}], "in_r²SCAN": {"bader_charge_without_and_with_the_hole_e": [0.37, -0.77], "species'_gain_of_bader_electrons_with_the_hole": 0.09, "range_of_the_like_atoms'_initial-state_shifts_from_this_one_eV": [-0.11, 0.15], "correction_for_the_hole's_images_already_included_eV": 2.23}}, {"line": "N 1s", "atom": "N4", "which_is": "surface N bonded to 2 H and Si, and to Zr of the species", "atoms_like_it_with_itself": 1, "bond_lengths_ang": {"H": [1.02, 1.02], "Si": [1.75], "species Zr": [2.61]}, "height_over_the_clean_face's_outermost_heavy_atom_ang": -0.4, "binding_energy_eV": {"r²SCAN": 403.37, "HSE06": 403.43, "PBEsol": 403.29}, "in_r²SCAN": {"bader_charge_without_and_with_the_hole_e": [-1.65, -1.46], "correction_for_the_hole's_images_already_included_eV": 2.11}}, {"line": "N 1s", "atom": "N5", "which_is": "surface N bonded to H and Si, and to Zr of the species", "atoms_like_it_with_itself": 1, "bond_lengths_ang": {"H": [1.02], "Si": [1.69], "species Zr": [2.13]}, "hydrogen_bonds": ["accepted from N, 2.39 Å from the H"], "height_over_the_clean_face's_outermost_heavy_atom_ang": 0.0, "binding_energy_eV": {"r²SCAN": 401.19, "HSE06": 401.22, "PBEsol": 401.3}, "in_r²SCAN": {"bader_charge_without_and_with_the_hole_e": [-1.82, -1.47], "correction_for_the_hole's_images_already_included_eV": 2.14}}], "agreement_of_the_functionals": {"shifts_whose_sign_they_agree_on": 3, "shifts_whose_sign_they_disagree_on": 0, "their_mean_span": "0.02 eV, or 2% of the shifts' mean size"}, "clean_face's_top_atoms'_binding_energies_in_r²SCAN_eV": ["N bonded to 2 H and Si, 0.0 Å deep: 403.10", "N bonded to 2 H and Si, 0.4 Å deep: 403.08"], "structure": {"about": "In Å, with z along the outward normal. The atoms with lines are numbered, and the rest of the species and the slab's nearest atoms follow.", "cell_ang": [[12.857, 0.0, 0.0], [-2.052, 12.692, 0.0], [0.0, 0.0, 23.0]], "atoms": ["Zr1 0.00 0.00 0.00", "N2 -1.33 -1.48 0.64", "C3 -1.78 -2.69 -0.02", "N4 -1.85 -0.03 -1.85", "N5 1.50 0.05 -1.51", "C 0.51 3.05 0.36", "N -0.41 1.95 0.59", "C -1.37 2.28 1.63", "H -0.01 3.96 0.04", "H 1.08 3.30 1.27", "H 1.23 2.79 -0.42", "H -0.88 2.48 2.59", "H -2.08 1.46 1.77", "H -1.95 3.18 1.37", "C 2.54 0.26 1.68", "N 1.43 -0.61 1.37", "C 1.67 -1.94 1.87", "H 2.38 1.27 1.28", "H 3.49 -0.11 1.25", "H 2.70 0.36 2.76", "H 0.84 -2.60 1.61", "H 2.59 -2.38 1.45", "H 1.79 -1.95 2.97", "C -1.68 -1.46 2.04", "H -1.24 -0.60 2.54", "H -2.77 -1.41 2.19", "H -1.32 -2.36 2.57", "H -1.46 -2.71 -1.06", "H -1.39 -3.59 0.47", "H -2.88 -2.78 0.00", "H -2.45 -0.46 -1.15", "H -2.11 0.95 -1.89", "H 2.38 -0.24 -1.10", "Si 1.75 0.83 -2.98", "Si -2.05 -0.76 -3.43", "H -1.64 2.86 -0.89", "H 1.61 -2.33 -1.70", "O -1.21 -2.14 -3.48", "O -1.51 0.31 -4.50", "O 0.42 1.70 -3.35", "O -2.33 -4.48 -2.91", "O 1.98 -0.23 -4.20", "O 3.02 1.85 -2.93", "O -3.59 -1.16 -3.74", "N -2.30 3.34 -1.49", "H -3.28 3.18 -1.25", "H 1.53 -3.85 -1.03", "Si -1.33 -3.71 -3.92", "O -0.66 5.00 -2.92", "H 4.27 -3.12 -1.18", "H -3.26 -5.97 -0.70", "Si -0.72 1.73 -4.49", "N 1.86 -3.31 -1.82", "H 3.20 5.68 -1.03"]}, "run_times": ["the ground state of a slab in VASP, in PBEsol and then r²SCAN and then HSE06, with its answer to a field (147 atoms): 1,183 s on 16 vCPUs (Intel Xeon).", "a core hole of a slab in VASP, in PBEsol and then r²SCAN and then HSE06, 5 runs (147 atoms): 773 to 1,123 s each on 16 vCPUs (AMD EPYC, Intel Xeon)."]}